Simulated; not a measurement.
{"formula": "K3Na3CuBr8", "space_group": "C2/m", "property": "magnetic ordering temperature, exchange couplings and magnons", "method": {"name": "r²SCAN+U+rVV10 (U = 3 eV on Cu) fit to collinear orders' energies, with a classical Monte Carlo", "program": "The DFT code and UppASD 6.0.2", "known_error": "Our tests had too few crystals with such spins to give its error."}, "notes": ["These values belong to the calculated collinear order, which may well not be the real one, and another order would have others.", "The couplings are from the energies of collinear orders, with the relaxed crystal held. 15 runs were made, in cells of up to 60 atoms. The k-meshes have 6 to 12 points.", "Without a U, this fit gave KCuF₃ five times its measured temperature, so with spins on Cu its temperatures may be far too high.", "The model leaves out anisotropy, which can hold a collinear order against a small gain.", "The Curie–Weiss temperature is much rougher than an ordering temperature, and can have the wrong sign where couplings compete.", "A coupling's neighbours are the number of such pairs that an atom of its first site has, on average.", "With the same couplings, quantum spins S would have mean-field and Curie–Weiss temperatures (S + 1)/S times as large as these classical ones.", "With a U the couplings and magnons may still be too strong. Classical spins order too low, which can hide that in the temperature.", "The remaining notes are on the crystal's structure and ground state.", "In our tests on five chlorides and bromides, the gap in r²SCAN with a U was up to 1.5 eV too narrow.", "r²SCAN+U+rVV10 can choose the wrong magnetic order, or give one to a crystal that really has none.", "With a U, an order of the d orbitals can distort a crystal far more than it really does."], "caution": "Some of these results are doubtful; see the notes after them.", "structure": {"cell": {"a": 14.827, "b": 8.382, "c": 8.899, "beta": 123.93}, "sites": [["K", "2a", 0, 0, 0], ["K", "4e", 0.25, 0.25, 0], ["Na", "2d", 0, 0.5, 0.5], ["Na", "4f", 0.25, 0.25, 0.5], ["Cu", "2c", 0, 0, 0.5], ["Br", "4i", 0.2604, 0, 0.2788], ["Br", "4i", 0.2603, 0, 0.7385], ["Br", "8j", 0.0076, 0.2105, 0.312]], "relaxed_in": "r²SCAN+U+rVV10 (U = 3 eV on Cu)", "starting_structure": "a calculated one from the Alexandria database"}, "values": {"neel_temperature_K": null, "mean_field_temperature_K": null, "curie_weiss_temperature_K": -1.2, "model_keeps_the_order": false, "magnon_bandwidth_meV": null, "mean_spins_with_what_they_induce_μB": {"Cu": 1.0}, "chief_couplings": [{"pair": "Cu–Cu", "distance_Å": 8.38, "neighbours": 2, "spins": "opposed", "J_meV": -0.3}, {"pair": "Cu–Cu", "distance_Å": 8.52, "neighbours": 4, "spins": "half opposed", "J_meV": 0.06}, {"pair": "Cu–Cu", "distance_Å": 8.84, "neighbours": 2, "spins": "opposed", "J_meV": 0.02}, {"pair": "Cu–Cu", "distance_Å": 8.84, "neighbours": 2, "spins": "parallel", "J_meV": 0.01}]}, "ground_state": {"method": "r²SCAN+U+rVV10", "program": "dft", "energy_above_hull_meV_per_atom": 45, "magnetic_order": "antiferromagnetic", "kind_of_order_is_decided_in_this_method": false}, "notes_on_the_results": {"notes": ["They are fitted to E = −Σ J e·e over pairs of unit vectors, so a positive J favours parallel spins. There are 6 couplings, out to 8.9 Å, which take in those of longer bonds. Of the couplings, 1 is too small to tell from none, and taken as none. The fit misses the energies by 0.00 meV per spin, where those energies span 0.74 meV per spin.", "All of one atom's couplings add up to: Cu +0.59 meV. In such a sum each counts as positive where it favours this order. In the model, parallel spins lie 0.45 meV per spin above this order, with the structure held.", "Cooled in UppASD, the model ends in a spiral or canted state, 0.01 meV per spin below this order. That gain is 4.0% of the cooled state's energy. In that state the Cu–Cu pairs at 8.52 Å that are opposed in this order have a mean cosine of +0.23, and the Cu–Cu pairs at 8.52 Å that are parallel in this order have a mean cosine of 0.00.", "In a classical Monte Carlo (UppASD) the cooled state orders at 0.42 K, against 2.4 K in mean field. Since that state isn't the collinear order that was calculated, neither of its temperatures is given as a value. In one direction its order has next to no stiffness, since its layers or chains are hardly coupled or since couplings cancel, and a lone layer or chain of such spins never quite orders. So the Monte Carlo's figure is only an estimate: the temperature at which the order spreads across the finite sample that was simulated, or across one of its layers. Whether and where the real crystal orders would depend on its anisotropy and on quantum fluctuations, which are left out.", "The remaining notes are on the crystal's structure and ground state.", "The crystal's relaxation began in space group R-3m with 15 atoms in the primitive cell, and didn't keep that symmetry.", "The magnetic order is undecided, since the lowest states are too close to rank with confidence. The spins lie 8.4 Å or more apart and hardly couple, so they would be paramagnetic at all but the lowest temperatures.", "The gap depends on the order: in r²SCAN+U+rVV10 and on the same k-points, another state, with a net moment of 1.0 μB per formula unit, has a gap that is 0.05 eV narrower."]}, "run_times": {"this_property": ["r²SCAN+U+rVV10 single point, 15 runs (spin-polarised): from 14 s (30 atoms, 12 k-points) to 1.8 min (60 atoms, 8 k-points) on 16 vCPUs (Intel Xeon), summing to 13 min.", "UppASD, classical Heisenberg Monte Carlo temperature scan with the model's ground state (2 spins and 10 couplings per cell, supercells of some thousands of spins): 30 s on 16 vCPUs (AMD EPYC).", "Together these used 3.5 vCPU-hours."]}}